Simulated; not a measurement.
{"formula": "Rb2GdErS4", "space_group": "P-3m1", "property": "relaxed structure and formation energy", "method": {"name": "r²SCAN+rVV10", "program": "our DFT code"}, "notes": ["A learned potential took the relaxation's first steps, and DFT finished it. No distortion of lower symmetry was looked for, except any that an order of spins or orbitals brings, so the crystal may be unstable against one.", "The hull is built from a list of measured and predicted phases of these elements, in the same method. Most of those were relaxed by a learned potential and then loosely by DFT, which in a few left the potential's cell as it was.", "A label such as S1 counts that element's sites, in the structure's order.", "Our list of phases has no other structure of this formula, so none was compared.", "Er is calculated as trivalent, with its 4f electrons held in the core, so their moment and levels are left out. Its PAW file is pslibrary's, regenerated with an added f projector that was set by agreement with VASP.", "Holding 4f in the core leaves false steps in formation energy from one lanthanide to the next. The energy above the hull mostly cancels these steps. A frozen 4f shell overstates the lanthanides' contraction. In our r²SCAN tests against measured cells, insulators' volumes were typically 2% too large with Pr or Nd and 1 to 2% too small with Dy to Tm, against 0.5% too large with Y, La or Lu.", "Its gap is called direct or indirect in the zone of the magnetic cell, which is twice as large as the crystal's primitive cell and folds its bands.", "The gap in r²SCAN+rVV10 is usually too narrow, but the 4f levels that are left out, above all Pr's and Tb's, can really lie inside a wide gap, and make the real one narrower still.", "r²SCAN+rVV10 can choose the wrong magnetic order, or give one to a crystal that really has none."], "values": {"formation_energy_eV_per_atom": -2.158, "energy_above_hull_meV_per_atom": 3, "band_gap_eV": 2.67, "gap_is_direct": true, "least_direct_gap_eV": 2.67, "density_g_per_cm3": 4.81, "volume_Å3_per_atom": 26.9, "magnetic_order_without_the_4f_moments_of_Er": "antiferromagnetic", "kind_of_order_is_decided_in_this_method": true, "net_moment_without_the_4f_moments_of_Er_μB_per_formula_unit": 0.0, "dimensions_of_bonding": 3, "is_polar": false, "nearest_neighbours_Å": {"Er–S": 2.74, "Gd–S": 2.78, "Rb–S": 3.3}, "neighbours": {"Rb": "6 S at 3.30 Å [RbS₆ trigonal prism]", "Gd": "6 S at 2.78 Å [GdS₆ octahedron, angles 87 to 93°]", "Er": "6 S at 2.74 Å [ErS₆ octahedron, angles 85 to 95°]", "S1": "3 Er at 2.74 Å and 3 Rb at 3.30 Å", "S2": "3 Gd at 2.78 Å and 3 Rb at 3.30 Å"}, "lowest_mixture_of_other_formulas": [{"formula": "RbErS2", "space_group": "R-3m", "share_of_atoms": 0.5, "formation_energy_eV_per_atom": -2.182, "structure_is_from": "the Materials Project"}, {"formula": "RbGdS2", "space_group": "R-3m", "share_of_atoms": 0.5, "formation_energy_eV_per_atom": -2.139, "structure_is_from": "the Materials Project"}], "energy_above_that_mixture_meV_per_atom": 3}, "structure": {"cell": {"a": 4.039, "c": 15.234}, "sites": [["Rb", "2d", "1/3", "2/3", 0.2519], ["Gd", "1a", 0, 0, 0], ["Er", "1b", 0, 0, 0.5], ["S", "2d", "1/3", "2/3", 0.5948], ["S", "2d", "1/3", "2/3", 0.9009]], "relaxed_in": "r²SCAN+rVV10", "before_relaxation": {"source": "a calculated one from the Open Quantum Materials Database", "space_group": "P-3m1", "cell": {"a": 4.071, "c": 15.366}, "sites": [["Rb", "2d", "1/3", "2/3", 0.2504], ["Gd", "1a", 0, 0, 0], ["Er", "1b", 0, 0, 0.5], ["S", "2d", "1/3", "2/3", 0.5947], ["S", "2d", "1/3", "2/3", 0.902]]}}, "notes_on_the_results": {"notes": ["Through its 6 S, Gd shares edges with 6 Gd. Through its 6 S, Er shares edges with 6 Er. That count leaves out Rb.", "The formation energy is relative to bcc Rb, ferromagnetic hcp Gd, hcp Er (taken without spin, though weak 5d moments would lower that metal by about 20 meV per atom in r²SCAN with 4f frozen) and orthorhombic S₈."], "on_the_method": {"known_error": "On compounds with a large volume per atom in our tests, it missed measured formation enthalpies by 0.06 eV per atom and volumes by 1.7% on average. Its competing phases and elements may have used any of our builds. Put on one zero, their energies agreed within 0.13 meV per atom in nine of ten, but about one magnetic run in fifty ended in another state."}}, "run_times": {"relaxation_and_ground_state": ["The learned potential PET-OMat, first guess at the structure, which DFT may not use (8 atoms): 11 s on 4 vCPUs (AMD EPYC).", "Our DFT code, r²SCAN+rVV10 single point, 5 runs (spin-polarised): from 13 s (8 atoms, 72 k-points) to 25 s (8 atoms, 225 k-points) on 4 vCPUs (Intel Xeon), summing to 91 s.", "Our DFT code, r²SCAN+rVV10 single point, 5 runs (spin-polarised): from 5 s (16 atoms, 36 k-points, light settings) to 41 s (16 atoms, 144 k-points) on 16 vCPUs, summing to 1.7 min.", "Our DFT code, r²SCAN+rVV10 relaxation (8 atoms, 72 k-points, spin-polarised, 4 steps): 5 s on 16 vCPUs (AMD EPYC).", "Our DFT code, r²SCAN+rVV10 single point with band energies, 2 runs (16 atoms, 144 k-points, spin-polarised): 15 s (bands at 40 k-points) and 35 s (bands at 17 k-points) on 16 vCPUs.", "Together these used 48 vCPU-minutes."]}}